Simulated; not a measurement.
{"formula": "KLaTe2", "space_group": "R-3m", "property": "point defect", "of": {"defect": "La on K's site"}, "method": {"name": "r²SCAN+rVV10 supercell at one k-point, searched from several starting structures in PBEsol, corrected for its size, and set against HSE06's band edges", "program": "VASP 6.6.1, with our DFT code for the band edges and the permittivity, and pydefect 0.10.1 for the correction"}, "notes": ["Charges from +2 to 0 were calculated, in a supercell of 48 atoms whose images lie 12.7 Å apart. There, at one mean-value k-point, away from Γ, VASP relaxed nine defect structures with PBEsol, and then, with r²SCAN+rVV10, the best at each charge that the defect held. A relaxation stops, often at its first step in the second functional, once it is predicted to gain under 4 meV more in the first or 8 meV in the second, and that gain is counted. One that runs out of steps may have up to 50 meV left. The size correction (after Kumagai and Oba) uses a static permittivity of 7.5 to 13.7 by axis.", "Where La has a partly filled d or f shell, its levels are less sure, since r²SCAN misplaces such a shell. Much of the conduction-band bottom lies on La, whose 4f levels r²SCAN+rVV10 misplaces, so the defect's levels are less sure than usual.", "Only the nearest neighbours are listed, so longer bonds may be left out.", "The remaining notes are on the crystal's structure and ground state.", "The gap in r²SCAN+rVV10 is typically 20 to 30% too narrow, by our tests.", "With spin–orbit coupling a gap in r²SCAN+rVV10 is usually too narrow, so it needn't be nearer the real one than the gap without."], "caution": "Some of these results are doubtful; see the notes after them.", "values": {"host_band_gap_eV": 2.2, "stable_charges": [2, 1], "further_charges_may_be_stable": true, "transition_levels": [{"charges": "+2/+1", "above_valence_band_eV": null, "below_conduction_band_eV": null}], "formation_energy_with_fermi_level_at_valence_band_top_eV": {"+2": -3.12, "+1": null}, "formation_energy_with_fermi_level_in_mid_gap_eV": -0.91, "growth_for_these_energies": {"favours_the_defect": "most", "chemical_potentials_from_elements_at_0_K_eV": {"La": -0.71, "K": -0.32}, "in_equilibrium_with": ["solid LaTe from the Materials Project"]}, "opposite_growth": {"chemical_potentials_from_elements_at_0_K_eV": {"La": -4.72, "K": -1.79}, "in_equilibrium_with": ["solid K₂Te₂ (structure by analogy)"], "adds_to_formation_energy_eV": 2.54}, "unpaired_electrons": {"+2": 0, "+1": 1}}, "structure": {"cell": {"a": 4.686, "c": 24.219}, "sites": [["K", "3a", 0, 0, 0], ["La", "3b", 0, 0, 0.5], ["Te", "6c", 0, 0, 0.2402]], "relaxed_in": "r²SCAN+rVV10", "starting_structure": "a measured one from the Crystallography Open Database"}, "ground_state": {"method": "r²SCAN+rVV10", "program": "our DFT code", "energy_above_hull_meV_per_atom": 0, "magnetic_order": "none"}, "notes_on_the_results": {"notes": ["Aligned by the mean electrostatic potential, HSE06's valence-band top lies 0.18 eV below r²SCAN+rVV10's, and its conduction-band bottom 0.11 eV above r²SCAN+rVV10's, whose gap is 1.91 eV with the supercell's settings. These values leave out spin–orbit coupling, which narrows the ground state's gap by 0.25 eV. Unless it is said below, a deep level stays put while those edges move, so its depth changes by that edge's shift.", "It isn't known whether the defect can turn negative.", "At a charge of +2, it has 6 Te at 3.31 Å, where K had 6 Te at 3.52 Å. At a charge of +1 the defect has the localised electron. 84% of its orbital is on one La. The La's 6 bonds to Te, of 3.31 Å, lengthen by between 0.07 and 0.21 Å.", "The following capture's numbers are only for information, and aren't settled, since the energy of one of its two charges isn't. At a charge of +1 the defect can capture a hole from the valence-band top, which frees 1.95 eV. The atoms then move, by 4.7 amu^½ Å in mass-weighted distance, and give 0.70 eV to phonons, so the emission peaks at 1.25 eV. Of that relaxation, 0.22 eV is the correction for the cell's size, mostly for the ions' polarisation beyond it. The motion and its forces are only those within the cell. By the forces that set off that motion, the phonons' mean energy is 14 meV, and so the Huang–Rhys factor is 50. That makes the band 0.23 eV wide at half its height in the cold, and 0.45 eV at 300 K. The two states' parabolas cross 0.56 eV up, which is the classical barrier to capture without light. Any error in HSE06's gap passes into these energies.", "At a charge of +1 the electron settles on La, whose empty 4f levels r²SCAN puts too low, so that charge's energy and levels aren't settled. Whether a charge more negative than +1 is stable isn't known, since that turns on an energy that this method can't give.", "These numbers aren't settled, and are only for information. With the Fermi level at the valence-band top, the formation energy came out at −1.16 eV at a charge of +1 and 0.98 eV or less at 0. A bound isn't a run's energy, but that of the next charge with a weakly bound carrier added. A localised carrier's energy is from an orbital of the distorted cell without it, and moves with its band edge from r²SCAN to HSE06. Counted from the valence-band top, the runs put the level (+2/+1) at 1.95 eV.", "With the Fermi level less than 1.56 eV above the valence-band top its energy is below zero, so it would form until it had pushed the Fermi level back."], "on_the_method": {"known_error": "This sort of defect wasn't checked systematically, but donors' levels deeper than 0.1 eV were 0.4 eV from measured ones on average, and anion vacancies' 0.6 eV; formation energies were 0.5 eV off for Schottky and Frenkel pairs, nearly all in halides, and a like calculation of neutral oxygen vacancies was 0.8 eV off."}}, "run_times": {"this_property": ["Our DFT code, r²SCAN single point, 2 runs (4 atoms): 5 s (64 k-points) and 7 s (256 k-points) on 4 vCPUs (AMD EPYC).", "Our DFT code, r²SCAN single point with band energies, 2 runs (4 atoms, 64 k-points): 5 s (bands at 13 k-points) and 7 s (bands at 48 k-points) on 4 vCPUs (AMD EPYC).", "Our DFT code, HSE06 single point with band energies (4 atoms, 64 k-points, bands at 1 k-point): 24 s on 16 vCPUs (AMD EPYC).", "Our DFT code, r²SCAN single point with band energies (4 atoms, 108 k-points, bands at 4 k-points): 6 s on 4 vCPUs (AMD EPYC).", "Our DFT code, r²SCAN DFPT Γ-point phonons, permittivity and Born charges with their ground state (4 atoms, 108 k-points, further k-points of its own for the field's response): 29 s on 4 vCPUs (AMD EPYC).", "pydefect, finite-size charge corrections, 9 runs: 2 to 3 s each on 4 vCPUs (AMD EPYC), summing to 24 s.", "Its runs, timed or not, include those on the perfect crystal, and any on an element, but not those behind its hull of competing phases."]}}